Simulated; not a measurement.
{"formula": "Sr4Ca3Pd2", "space_group": "C2/m", "property": "relaxed structure and formation energy", "method": {"name": "r²SCAN", "program": "dft", "known_error": "On alloys and other crystals with few anions or none in our tests, it missed measured formation enthalpies by 0.05 eV per atom and volumes by 1.5% on average. Its competing phases and elements may have used any of our builds. Put on one zero, their energies agreed within 0.13 meV per atom in nine of ten, but about one magnetic run in fifty ended in another state."}, "notes": ["A learned potential took the relaxation's first steps, and DFT finished it. No distortion of lower symmetry was looked for, except any that an order of spins or orbitals brings, so the crystal may be unstable against one.", "The hull is built from a list of measured and predicted phases of these elements, in the same method. Most of those were relaxed by a learned potential and then loosely by DFT, which in a few left the potential's cell as it was.", "In our tests the cohesive energies of 22 transition metals missed by 0.4 eV per atom on average, and a compound carries its elements' errors in proportion.", "The states at the Fermi level are averaged over about 0.1 eV.", "A label such as Sr1 counts that element's sites, in the structure's order.", "The formation energy is relative to fcc Sr (ferromagnetic in r²SCAN, unlike the real metal; the moments lower that metal by about 8 meV per Sr atom), fcc Ca and fcc Pd (ferromagnetic in r²SCAN, unlike the real metal; the moments lower that metal by about 10 meV per Pd atom).", "Our list of phases has no other structure of this formula, so none was compared."], "caution": "Some of these results are doubtful; see the notes after them.", "values": {"formation_energy_eV_per_atom": -0.318, "energy_above_hull_meV_per_atom": 41, "cohesive_energy_eV_per_atom": 2.72, "band_gap_eV": 0.0, "states_at_fermi_level_per_eV_per_atom": 0.54, "unenhanced_sommerfeld_coefficient_mJ_per_K2_per_mol_of_atoms": 1.28, "density_g_per_cm3": 3.29, "volume_Å3_per_atom": 38.38, "magnetic_order": "antiferromagnetic", "kind_of_order_is_decided_in_this_method": true, "net_moment_μB_per_formula_unit": 0.0, "dimensions_of_bonding": 3, "is_polar": false, "nearest_neighbours_Å": {"Ca–Pd": 2.92, "Sr–Pd": 3.11, "Sr–Ca": 3.81}, "neighbours": {"Sr1": "3 Pd (2 at 3.11 and 1 at 3.41 Å), 4 Ca (1 at 3.81, 2 at 3.91 and 1 at 4.02 Å) and 7 Sr at 3.86 to 4.31 Å", "Sr2": "6 Ca (2 at 4.02, 2 at 4.13 and 2 at 4.29 Å), 7 Sr at 4.15 to 4.56 Å and 2 Pd at 4.16 and 4.34 Å", "Ca1": "4 Pd at 3.13 Å, 2 Ca at 3.67 Å and 6 Sr (2 at 3.81 and 4 at 4.13 Å)", "Ca2": "2 Pd at 2.92 Å (91° apart), 2 Ca at 3.67 and 3.90 Å and 7 Sr (2 at 3.91, 3 at 4.02 and 2 at 4.29 Å) [2 more Ca at 4.17 Å]", "Pd": "4 Ca (2 at 2.92 and 2 at 3.13 Å), 4 Sr (2 at 3.11, 1 at 3.41 and 1 at 4.16 Å) and 2 Pd at 4.17 Å"}, "lowest_mixture_of_other_formulas": [{"formula": "Ca7Pd3", "space_group": "Pnma", "share_of_atoms": 0.476, "formation_energy_eV_per_atom": -0.503, "structure_is_by_analogy": true}, {"formula": "Sr6Pd", "space_group": "Pnma", "share_of_atoms": 0.444, "formation_energy_eV_per_atom": -0.217, "structure_is_from": "Alexandria"}, {"formula": "Sr4Pd", "space_group": "I4/mmm", "share_of_atoms": 0.079, "formation_energy_eV_per_atom": -0.294, "structure_is_from": "OQMD"}], "energy_above_that_mixture_meV_per_atom": 41}, "structure": {"cell": {"a": 18.358, "b": 4.174, "c": 9.934, "beta": 114.82}, "sites": [["Sr", "4i", 0.2275, 0, 0.1414], ["Sr", "4i", 0.3712, 0, 0.6142], ["Ca", "2a", 0, 0, 0], ["Ca", "4i", 0.074, 0, 0.7097], ["Pd", "4i", 0.3926, 0, 0.0664]], "relaxed_in": "r²SCAN", "before_relaxation": {"source": "a calculated one from the Alexandria database", "space_group": "C2/m", "cell": {"a": 18.327, "b": 4.205, "c": 9.836, "beta": 115.31}, "sites": [["Sr", "4i", 0.2291, 0, 0.144], ["Sr", "4i", 0.3743, 0, 0.6216], ["Ca", "2a", 0, 0, 0], ["Ca", "4i", 0.0748, 0, 0.7066], ["Pd", "4i", 0.3948, 0, 0.0664]]}}, "notes_on_the_results": {"notes": ["Only some starts reach its moments, and DFT often gives such a metal moments that the real one lacks, so this one's may not be real."]}, "run_times": {"relaxation_and_ground_state": ["The learned potential PET-MAD, first guess at the structure, which DFT may not use (9 atoms): 12 s on 4 vCPUs (AMD EPYC).", "r²SCAN single point, 5 runs (9 atoms): from 14 s (108 k-points, light settings) to 35 s (36 k-points, spin-polarised) on 4 vCPUs (AMD EPYC), summing to 1.7 min.", "r²SCAN single point, 7 runs (spin-polarised, light settings): from 19 s (9 atoms, 108 k-points) to 1.8 min (18 atoms, 60 k-points) on 16 vCPUs (AMD EPYC), summing to 6.6 min.", "r²SCAN relaxation, 4 runs (9 atoms): from 29 s (288 k-points, 5 steps) to 3.4 min (288 k-points, spin-polarised, 5 steps) on 16 vCPUs (AMD EPYC), summing to 7.0 min.", "r²SCAN single point with band energies (9 atoms, 288 k-points, bands at 180 k-points, spin-polarised): 2.6 min on 16 vCPUs (AMD EPYC).", "Together these used 4.4 vCPU-hours."]}}